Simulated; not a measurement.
{"formula": "Cu2CdSnSe2S2", "space_group": "C2", "property": "Pockels effect", "method": {"name": "r²SCAN perturbation theory for χ⁽²⁾, the Raman tensors, the Born charges and the vibrations at Γ, in a clamped cell at 0 K and at low optical frequency", "program": "The DFT code, with our own scripts for combining those by Veithen, Gonze and Ghosez's formula", "known_error": "The error of these figures isn't known, since our tests against measurement counted no such run."}, "notes": ["Copper's filled 3d levels lie too high in r²SCAN, which often makes the gap far too narrow, so the electrons' response may be several times too large.", "Where a cation has a lone pair, as Pb, Bi and Sn can, r²SCAN can greatly overstate the polar distortion, as it did in PbTiO₃ and Sn₂P₂S₆.", "The values leave out spin–orbit coupling.", "The remaining notes are on the crystal's structure and ground state.", "r²SCAN puts Cu's and Ag's filled d levels too high, so such a compound's gap is typically 0.6 to 1.1 eV too narrow, and can close."], "caution": "Some of these results are doubtful; see the notes after them.", "values": {"largest_r_pm_per_V": null, "largest_n3r_pm_per_V": null, "largest_n3r_over_the_permittivity_along_the_field_pm_per_V": null}, "structure": {"cell": {"a": 12.514, "b": 5.706, "c": 5.722, "beta": 116.73}, "sites": [["Cu", "4c", 0.2497, 0, 0.7203], ["Cd", "2a", 0, 0.992, 0], ["Sn", "2b", 0, 0.5105, 0.5], ["Se", "4c", 0.143, 0.2598, 0.8858], ["S", "4c", 0.1374, 0.7453, 0.3945]], "relaxed_in": "r²SCAN", "starting_structure": "a calculated one from the Open Quantum Materials Database"}, "ground_state": {"method": "r²SCAN", "program": "dft", "energy_above_hull_meV_per_atom": 16, "magnetic_order": "none"}, "notes_on_the_results": {"notes": ["This run failed a check, so its figures are only in these notes, as calculated, and aren't given as values. In r²SCAN the gap is only 0.12 eV, under our limit of 0.3 eV, below which a response of third order may be far off. In r²SCAN the least direct gap is only 0.12 eV, under our limit of 0.7 eV, below which a response of third order depends strongly on the gap, and may not be converged. In r²SCAN the least direct gap is only 0.12 eV, under our limit of 0.3 eV, below which the response to a field may not be converged.", "The electrons' response keeps r²SCAN's own gap, which is about 0.1 eV on its k-mesh, though a mesh can miss the band edges. The cell is clamped, as above its acoustic resonances, so the part that a piezoelectric strain adds is left out.", "r in pm/V, with its electrons' and its ions' parts in brackets, and x along a, y along b and z normal to both: r₁₂ = −13.4 (−11.2, −2.18), r₆₁ = −12.9 (−11.8, −1.09), r₅₂ = +10.1 (+7.91, +2.17), r₄₁ = +9.73 (+9.02, +0.71), r₂₂ = −9.65 (−10.1, +0.46), r₆₃ = +8.41 (+7.47, +0.95), and the other independent entries are smaller.", "The largest coefficient for any polarisation of the light and direction of the field is 21.9 pm/V, for light polarised at θ = 71° from z and φ = 138° from x, and a field at θ = 76° from z and φ = 137° from x. The clamped permittivity along that field is 15.4.", "Of that coefficient, taken as positive, the electrons give +19.8 pm/V and the ions +2.10. The ions' largest parts come from the vibrations at 309 cm⁻¹ (−2.06 pm/V, with its kinetic energy 89% on S), 161 cm⁻¹ (+1.58 pm/V, with 67% on Se and 28% on Cu) and 205 cm⁻¹ (+1.56 pm/V, with 76% on Se and 20% on Sn).", "The electrons' refractive index n at low frequency is 3.437 for light polarised at θ = 34° from z and φ = 180° from x; 3.439 along b; 3.702 at θ = 56° from z and φ = 0° from x (x lies along a, and z is normal to a and b). A field E changes the refractive index n by −n³rE/2.", "The product n³r reaches 927 pm/V, for about the same light and field as r.", "The ratio of n³r to the clamped permittivity along the field reaches 60.4 pm/V, for about the same light and field as r."]}, "run_times": {"this_property": ["r²SCAN DFPT Raman tensors and χ⁽²⁾ with their ground state (8 atoms, 4×4×4 k-mesh, 10×10×10 k-mesh for the density and further k-points of its own for the field's response): 28 min on 16 vCPUs (AMD EPYC).", "r²SCAN DFPT Γ-point phonons, permittivity and Born charges with their ground state (8 atoms, 200 k-points, 10×10×10 k-mesh for the density and further k-points of its own for the field's response): 3.1 min on 16 vCPUs (AMD EPYC).", "Together these used 8.4 vCPU-hours."]}}